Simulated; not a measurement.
{"formula": "NaAuP", "space_group": "C2/m", "property": "electric field gradients and quadrupole couplings", "method": {"name": "r²SCAN", "program": "dft", "known_error": "These runs use's own PAW data, which differ from the ground state's."}, "notes": ["The gradients are for atoms at rest. Vzz is the tensor's principal value of largest size. A coupling is the size of eQVzz/h, for the isotope's tabulated quadrupole moment Q (Stone, IAEA, INDC(NDS)-0833, 2021).", "Spin–orbit coupling is left out, which can move the gradients at and beside Au. In our tests it moved some heavy elements' by next to nothing, and Bi's in Bi₂Se₃ by over half."], "caution": "Some of these results are doubtful; see the notes after them.", "structure": {"cell": {"a": 9.089, "b": 5.723, "c": 6.083, "beta": 125.04}, "sites": [["Na", "4i", 0.1225, 0, 0.358], ["Au", "4e", 0.25, 0.25, 0], ["P", "4i", 0.4942, 0, 0.3101]], "relaxed_in": "r²SCAN", "starting_structure": "a calculated one from the Open Quantum Materials Database"}, "values": {"sites": {"Na": {"Vzz_1e21_V_per_m2": 1.17, "asymmetry": 0.65, "isotope": "23Na", "quadrupole_coupling_size_MHz": 2.95, "highest_NQR_line_MHz": 1.57}, "Au": {"Vzz_1e21_V_per_m2": -52.7, "asymmetry": 0.77, "Vzz_axis": "towards a neighbouring P", "isotope": "197Au", "quadrupole_coupling_size_MHz": 697, "highest_NQR_line_MHz": 381}, "P": {"Vzz_1e21_V_per_m2": 6.97, "asymmetry": 0.21}}}, "ground_state": {"method": "r²SCAN", "program": "dft", "energy_above_hull_meV_per_atom": 38, "magnetic_order": "none"}, "notes_on_the_results": {"notes": ["By Löwdin's projections in the DFT code, Au's d orbitals hold 9.69 electrons, and dxy + dx²−y² − (dxz + dyz)/2 − dz² is +0.21, with z along the axis of Vzz. These counts move charge from anions to cations, so they compare only between sites with like neighbours, and to about 0.03 electron. A positive imbalance makes Vzz more positive, but uneven p orbitals, which aren't counted, often outweigh it.", "The gradient at Au is less sure than the known error says. Those of linear gold(I) were 11 to 38% too small, and those of square-planar gold(III) up to 1.9 mm/s off, most of all where the measured one is near zero.", "At Na and P, a coarser mesh of k-points may change the gradient by up to a quarter, or by 0.04 × 10²¹ V/m² where it is small."]}, "run_times": {"this_property": ["r²SCAN single point with electric field gradients (6 atoms, 2,940 k-points): 50 s on 4 vCPUs (Intel Xeon).", "r²SCAN single point with electric field gradients on a coarser k-mesh as a check (6 atoms, 1,452 k-points): 88 s on 4 vCPUs (Intel Xeon).", "r²SCAN single point (6 atoms, 648 k-points): 58 s on 4 vCPUs (Intel Xeon).", "Together these used 13 vCPU-minutes."]}}